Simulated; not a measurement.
{"formula": "Ni3SnSb5", "space_group": "P2/m", "property": "Mössbauer parameters", "of": {"nucleus": "121Sb"}, "method": {"name": "r²SCAN", "program": "dft", "known_error": "In our tests its isomer shifts missed 16 measured ones by 0.5 mm/s on average, and its quadrupole couplings missed 83 measured ones of various elements, three of them Sb's, by 10% in the median."}, "notes": ["The parameters are for atoms at rest. Velocities are for the γ ray of 37.13 keV. The coupling is eQVzz, for the ground level's tabulated quadrupole moment Q of −543 mb (Stone, IAEA, INDC(NDS)-0833, 2021). A site's number counts its element's sites in the structure's order.", "The isomer shift is against InSb, from the density at the nucleus by a straight line that is fitted to the measured shifts of 16 sites. In our tests that line put InSb itself at +0.47 mm/s, and not at zero. How well it ranks similar crystals hasn't been tested.", "Spin–orbit coupling is left out, which can move the gradients at and beside Sn and Sb. In our tests it moved some heavy elements' by next to nothing, and Bi's in Bi₂Se₃ by over half.", "Where the asymmetry is near 1, the signs and Vzz's axis say little.", "The remaining notes are on the crystal's structure and ground state.", "r²SCAN puts grey tin, the reference for Sn, about 0.1 eV per atom too far below white tin, the metal (against the real difference in Mehl et al., arXiv:2010.07168). So a metal's formation energy can be about 0.1 eV too high for each Sn atom, as our fit to measured intermetallics also finds, with a wide scatter. That changes its energy above the hull only where elemental Sn is a competing phase."], "caution": "Some of these results are doubtful; see the notes after them.", "values": {"sites": {"Sb1": {"isomer_shift_mm_per_s": -0.73, "quadrupole_coupling_mm_per_s": -4.9, "Vzz_1e21_V_per_m2": 11.2, "asymmetry": 0.38, "Vzz_axis": "at 84° to its shortest bond (to Ni)"}, "Sb2": {"isomer_shift_mm_per_s": -0.69, "quadrupole_coupling_mm_per_s": 3.27, "Vzz_1e21_V_per_m2": 7.45, "asymmetry": 1.0}, "Sb3": {"isomer_shift_mm_per_s": -0.8, "quadrupole_coupling_mm_per_s": -4.84, "Vzz_1e21_V_per_m2": 11.0, "asymmetry": 0.59, "Vzz_axis": "at 89° to its shortest bond (to Ni)"}, "Sb4": {"isomer_shift_mm_per_s": -0.85, "quadrupole_coupling_mm_per_s": -5.1, "Vzz_1e21_V_per_m2": 11.6, "asymmetry": 0.17, "Vzz_axis": "at 72° to its shortest bond (to Ni)"}, "Sb5": {"isomer_shift_mm_per_s": -0.74, "quadrupole_coupling_mm_per_s": -5.65, "Vzz_1e21_V_per_m2": 12.9, "asymmetry": 0.1, "Vzz_axis": "at 87° to its shortest bond (to Ni)"}}, "mean_isomer_shift_mm_per_s": -0.76}, "structure": {"cell": {"a": 6.36, "b": 3.83, "c": 15.54, "beta": 90.45}, "sites": [["Ni", "1a", 0, 0, 0], ["Ni", "1h", 0.5, 0.5, 0.5], ["Ni", "2m", 0.0056, 0, 0.6644], ["Ni", "2n", 0.4965, 0.5, 0.8362], ["Sn", "2m", 0.353, 0, 0.2603], ["Sb", "2m", 0.3574, 0, 0.928], ["Sb", "2m", 0.3615, 0, 0.5931], ["Sb", "2n", 0.14, 0.5, 0.0963], ["Sb", "2n", 0.1404, 0.5, 0.4267], ["Sb", "2n", 0.1441, 0.5, 0.7587]], "relaxed_in": "r²SCAN", "starting_structure": "a calculated one from the Alexandria database"}, "ground_state": {"method": "r²SCAN", "program": "dft", "energy_above_hull_meV_per_atom": 5, "magnetic_order": "none"}, "notes_on_the_results": {"notes": ["At Sb2 the asymmetry is so near 1 that the quadrupole coupling and Vzz have no sign.", "By Löwdin's projections, Sb1's valence shell holds 1.74 s and 3.36 p electrons, of which the p orbital along the axis of Vzz holds 1.02 electrons, and the two across it 1.17 each on average; Sb4's valence shell holds 1.74 s and 3.32 p electrons, of which the p orbital along the axis of Vzz holds 1.01 electrons, and the two across it 1.16 each on average; Sb5's valence shell holds 1.74 s and 3.34 p electrons, of which the p orbital along the axis of Vzz holds 1.01 electrons, and the two across it 1.17 each on average. These counts move charge from anions to cations, so they compare only between sites with like neighbours, and to about 0.03 electron. In our tests an imbalance of under 0.2 electron followed the gradient poorly. In a few test crystals an s electron was worth about −19 mm/s of shift, and a p electron +1."]}, "run_times": {"this_property": ["r²SCAN single point with electric field gradients, 2 runs (18 atoms): 56 s (224 k-points) and 78 s (480 k-points) on 16 vCPUs (Intel Xeon).", "r²SCAN single point (18 atoms, 224 k-points): 39 s on 16 vCPUs (AMD EPYC).", "Together these used 46 vCPU-minutes."]}}